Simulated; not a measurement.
{"formula": "UNi4Zn", "space_group": "F-43m", "property": "electric field gradients and quadrupole couplings", "method": {"name": "r²SCAN", "program": "our DFT code", "known_error": "In our tests on 74 crystals, none a known magnet or with a U, 83 quadrupole couplings lay typically 10% from the measured ones, but small ones can be far off, and in four salts with nearly degenerate d orbitals Fe's Mössbauer splittings were mostly 1.6 to 3 times too large."}, "notes": ["The gradients are for atoms at rest. Vzz is the tensor's principal value of largest size. A coupling is the size of eQVzz/h, for the isotope's tabulated quadrupole moment Q (Stone, IAEA, INDC(NDS)-0833, 2021).", "Spin–orbit coupling is left out, which can move the gradients at and beside U. In our tests it moved some heavy elements' by next to nothing, and Bi's in Bi₂Se₃ by over half.", "The gradient at Ni is less sure than the known error says. In our repeats of gradients over 0.3 × 10²¹ V/m² that passed our other checks, our DFT code's and VASP's sizes differed by over a quarter at 17 of 48 sites of Ni and 12 of 44 of Ir, against 4% of all others.", "The remaining notes are on the crystal's structure and ground state.", "A partly filled 5f shell has several states in r²SCAN, and a calculation can end in one that is up to 0.1 eV per atom above the lowest, with another gap and another ranking of the magnetic orders. In our tests, r²SCAN's volumes for metals with moments on uranium ran from 4% too small to 7% too large.", "DFT can miss strong correlation in the 5f bands of uranium, so the real states at the Fermi level may be quite different.", "r²SCAN can give a metal moments that are too large, or that the real one lacks, and can choose the wrong order."], "caution": "Some of these results are doubtful; see the notes after them.", "structure": {"cell": {"a": 6.833}, "sites": [["U", "4a", 0, 0, 0], ["Ni", "16e", 0.6238, 0.6238, 0.6238], ["Zn", "4c", 0.25, 0.25, 0.25]], "relaxed_in": "r²SCAN", "starting_structure": "a calculated one from the Materials Project"}, "values": {"sites": {"U": {"Vzz_1e21_V_per_m2": null}, "Ni": {"Vzz_1e21_V_per_m2": -6.11, "asymmetry": 0.0, "Vzz_axis": "along ⟨111⟩", "isotope": "61Ni", "quadrupole_coupling_size_MHz": 23.9, "highest_NQR_line_MHz": 12.0}, "Zn": {"Vzz_1e21_V_per_m2": 0.32, "asymmetry": 0.0, "isotope": "67Zn", "quadrupole_coupling_size_MHz": 0.958, "highest_NQR_line_MHz": 0.287}}}, "ground_state": {"method": "r²SCAN", "program": "our DFT code", "energy_above_hull_meV_per_atom": 0, "magnetic_order": "antiferromagnetic"}, "notes_on_the_results": {"notes": ["In 10²¹ V/m², Vzz comes out as −7.0 (asymmetry 0.00) at U. That isn't given as a value, since the f shell may be partly filled, and this calculation can't be relied on for which of its orbitals are filled.", "Among the atoms of Ni, Vzz lies along 4 different directions.", "By Löwdin's projections, Ni's d orbitals hold 8.82 electrons, and dxy + dx²−y² − (dxz + dyz)/2 − dz² is +0.03, with z along the axis of Vzz. These counts move charge from anions to cations, so they compare only between sites with like neighbours, and to about 0.03 electron. A positive imbalance makes Vzz more positive, but uneven p orbitals, which aren't counted, often outweigh it.", "At Zn, a coarser mesh of k-points may change the gradient by up to a quarter, or by 0.04 × 10²¹ V/m² where it is small.", "The gradients are those of the magnetic state, whose order, uneven filling of the orbitals or slight distortion can give a site a gradient or an asymmetry that the structure's symmetry forbids. Where it makes a site's atoms differ, the largest is given. Vzz runs from −6.11 to −5.29 at Ni. An NQR line leaves out the hyperfine field of that order, which would split it.", "The remaining notes are on the crystal's structure and ground state.", "The ground state's moments on uranium are the spins alone, without the orbital moments that spin–orbit coupling brings. The real moments on uranium, and their order, may be quite different, and in many such metals they vanish.", "In its magnetic order, a distortion strains the crystal by up to 0.4% and shifts atoms by up to 0.02 Å, which is averaged out in the structure that is given."]}, "run_times": {"this_property": ["Our DFT code, r²SCAN single point with electric field gradients, 2 runs (12 atoms, spin-polarised): 54 s (500 k-points) and 98 s (1,323 k-points) on 16 vCPUs (AMD EPYC).", "Our DFT code, r²SCAN single point (12 atoms, 500 k-points, spin-polarised): 58 s on 16 vCPUs (AMD EPYC).", "Together these used 56 vCPU-minutes."]}}